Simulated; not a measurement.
{"formula": "Co4Be3B", "space_group": "P4/mmm", "property": "optical response and colour of a metal", "method": {"name": "r²SCAN", "program": "dft", "known_error": "In our tests on 21 metals, its reflectance near 633 nm missed the measured one by 4 percentage points in the median, but by 19 to 28 in copper, TiN and AuAl₂, and in an earlier test by 38 in VN."}, "notes": ["The spectrum is that of independent particles, without local fields or spin–orbit coupling. The free electrons' damping isn't calculated, but taken as 0.1 eV. The transitions between bands are smeared by 0.1 eV, and their lifetimes, which would smooth peaks and dips, are left out.", "A reflectance is a flat surface's at normal incidence, and the colour is that of its mirror reflection in daylight. They and ε are means over polarisations. The film is free-standing and has that mean ε, and the sunlight is AM1.5G. The sphere is far smaller than the wavelength, and a value for a range is a mean over photon energy.", "These are the figures of the magnetic order that is given, and can change much with that order. The plasma energy and colour can be far off if the moments are false.", "The lowest plasmon is taken as the first energy at which ε₁ rises through zero with an ε₂ under 2, or under 5 if that zero is sharp. The strongest peak of energy loss can lie far higher. Over 8 eV ε₁ often grazes zero, so the plasmon can be many eV wide, and another zero could have counted. Its energy hasn't been tested against measurement.", "The remaining notes are on the crystal's structure and ground state.", "r²SCAN puts the magnetic metals Cr, Fe and Co too low in energy beside many of their compounds, so one that has been made can seem unstable, most of all where that element is among its competing phases."], "caution": "The crystal's structure or ground state is in some doubt; see the notes after the results.", "structure": {"cell": {"a": 2.522, "c": 10.322}, "sites": [["Co", "2g", 0, 0, 0.1286], ["Co", "2g", 0, 0, 0.3864], ["Be", "1c", 0.5, 0.5, 0], ["Be", "2h", 0.5, 0.5, 0.2558], ["B", "1d", 0.5, 0.5, 0.5]], "relaxed_in": "r²SCAN", "starting_structure": "a calculated one from the Alexandria database"}, "values": {"unscreened_plasma_energy_of_free_electrons_eV": 5.88, "least_unscreened_plasma_energy_over_polarisations_eV": 3.93, "polarisation_of_plasmon_and_onset": "across c", "lowest_plasmon_eV": 17.55, "interband_onset_eV": null, "reflectance_percent": {"450 nm": 49, "550 nm": 52, "633 nm": 51, "650 nm": 50}, "permittivity_at_633_nm": {"ε1": 1.0, "ε2": 18}, "interband_ε2": {"0.5 eV": 64, "0.75 eV": 30, "1 eV": 15, "1.25 eV": 12, "1.5 eV": 12, "2 eV": 17, "3 eV": 14, "5 eV": 4.6}, "colour_CIELAB": {"L*": 77, "a*": -1, "b*": 2, "C*": 2}, "sunlight_absorbed_by_an_opaque_piece_percent": 38, "daylight_through_a_10_nm_film_percent": 26, "width_of_hyperbolic_range_eV": 0.0, "absorption_of_a_small_sphere_in_water_um2_per_um3": {"400 to 700 nm": 16, "700 to 1350 nm": 7.5}, "mean_interband_ε2_from_800_to_2500_nm": 23}, "ground_state": {"method": "r²SCAN", "program": "dft", "energy_above_hull_meV_per_atom": 41, "magnetic_order": "antiferromagnetic", "kind_of_order_is_decided_in_this_method": false}, "notes_on_the_results": {"notes": ["The free electrons' plasma energy is 5.88 eV (6.6 across c and 3.9 along c). The plasmon is given for light polarised across c, where the crystal conducts best. That polarisation's ε₁ first rises through zero at 1.69 eV, but with an ε₂ of 14 that is too damped to count as a plasmon. The lowest zero that is sharp, or has little loss, is the plasmon at 17.55 eV.", "Up to 8 eV, the mean ε₂ of the transitions between bands has local peaks of 18 at 2.1 eV and 11 at 6.3 eV. For light polarised across c, the ε₂ of the transitions between bands is already over 1 at 0.3 eV, the lowest energy that is looked at, so no onset is given. A clear window, in which it stays under 1 just above the plasmon, is looked for only where the plasmon lies under 5 eV.", "At 633 nm, depending on the polarisation, it reflects 50% across c and 52% along c, a contrast of 2 points.", "Between 0.5 and 5 eV, a small sphere of it in water absorbs with its most prominent peak at 4.64 eV, where its cross-section for each volume is 79 μm² per μm³ and ε is −1.0 + 4.6i. The sphere's plasmon needs ε₁ near −3.5 and a small ε₂.", "From 1.98 eV to 2.22 eV, ε₁ is negative for one polarisation and positive for another, and that is the widest of several such stretches. But to count as hyperbolic it has to be larger in size than ε₂ in both, and no such range is 0.05 eV wide. Within that stretch it comes nearest at 2.06 eV, where ε is 1.1 + 18i across c and −1.2 + 19i along c.", "The remaining notes are on the crystal's structure and ground state.", "The magnetic order is undecided, since the lowest states are too close to rank with confidence. DFT often gives a metal weak moments that the real one lacks, so this one's may not be real."]}, "run_times": {"this_property": ["r²SCAN single point with independent-particle optics (8 atoms, 1,350 k-points, 45 empty bands, k·p interpolation between the k-points, spin-polarised): 35 min on 4 vCPUs (Intel Xeon Platinum 8488C)."]}}